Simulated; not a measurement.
{"material": "amorphous Ge₄₉Sb₁₄Se₃₇", "family": "selector and phase-change alloys", "design": {"base": "Ge", "second": "Sb", "second_percent": 14, "third": "Se", "third_percent": 37, "fourth": null, "fourth_percent": 0}, "nominal_atomic_percent": {"Ge": 49.0, "Sb": 14.0, "Se": 37.0}, "method": "A learned potential (a NEP) cooled 6 melts of about 100 atoms (starting temperature 1200 K) at 0.7 K/ps, under 0.3 GPa, and another, PET-MAD, annealed them. r²SCAN+rVV10 then relaxed each glass's atoms and volume at 0 K. The melts were cooled under a load, which was chosen to bring six trial glasses near their measured densities. So fast a quench leaves more disorder than a real glass has, and the composition may really crystallise or unmix. The cells were relaxed in r²SCAN+rVV10 at one k-point, without spin, first by VASP and then more tightly by our DFT code, which moved a cell's atoms by up to 0.22 Å. The density, the neighbours, the spectrum and HSE06's levels are our DFT code's, of the cells as it left them. The moduli, the formation energy and any dielectric constant are VASP's, of the cells as VASP had left them. A cell counts as relaxed if no force is over 0.15 eV/Å. A learned potential proposes how the ions follow a strain or a field, and directions in which it slides are pinned. That can leave one cell's modulus a fifth too high. The moduli are Voigt's averages, an upper bound. Neighbours are counted within 0.4 Å of the sum of their covalent radii but not across four-membered rings, and their means are over the atoms. The mean bond length averages each kind of bond's median. The formation energy is from the elements' crystals and molecules, whose runs had their own cutoff and k-meshes, with no correction. The electrons' responses are plain r²SCAN's. The spectrum is our DFT code's, of independent electrons on a 2×2×2 mesh, with the empty bands raised by HSE06's shift. Tauc's line is fitted where α is 100,000 to 400,000 per cm. The index is at 1550 nm, from that spectrum alone. The index leaves out the defects' absorption, below the Tauc gap or under 0.25 eV in r²SCAN. A nearly gapless cell's index can be a fifth from the others'. The gap between a cell's HSE06 levels is left out where its gap at Γ in r²SCAN+rVV10 is under 0.25 eV, as such a cell may have a lower state with spin. In plain r²SCAN the mean gap of the cells whose HSE06 gaps are given is 0.60 eV at Γ, but 0.30 eV on the spectrum's mesh, so a gap at Γ can overstate a cell's band gap.", "check_against_measurements": {"summary": "Against measurements on chalcogenide films and glasses, this method's mean error, and its root-mean-square error in a change, were: density 3% low and 4% (32 cases, and 1 with no value); Young's modulus 14% low and 20% (32 cases); index 7% high and 11% (18 cases); dielectric constant κ 4% high and 24% (8 cases, and 2 with no value); Tauc gap 22% low and 29% (27 cases). Over amorphous materials of all sorts, they were 1% high and 2% for 50 bond lengths, and 1% high and 13% for 53 coordination numbers. Between like materials the Tauc gap did no better than predicting no change. There were too few cases to judge dielectric constant κ. No formation energy or thermal conductivity was compared. The check didn't have our DFT code's relaxation, spectra and levels, so the errors with those are untested.", "properties": {"density": {"bar": "met", "least_change_taken_as_resolved": "10%"}, "Young's modulus": {"bar": "missed, with an error in a change of 20%, against a bar of 13% and 44% for predicting no change", "least_change_taken_as_resolved": "22%"}, "refractive index": {"bar": "missed, with an error in a change of 11%, against a bar of 3.5% and 22% for predicting no change", "least_change_taken_as_resolved": "13%"}, "mean bond length": {"bar": "missed, with an error in a change of 2.7% among films, against a bar of 2% and 22% for predicting no change", "least_change_taken_as_resolved": "4%"}, "mean coordination number": {"bar": "missed, with an error in a change of 13% (15% among films), against a bar of 10% and 69% for predicting no change", "least_change_taken_as_resolved": "17%"}}, "failed": {"Tauc gap, between like materials": "an error in a change of 29%, against a bar of 9% and 24% for predicting no change"}}, "density_g_per_cm3": {"mean": 5.079, "standard_error": 0.036, "cells": 6}, "youngs_modulus_gpa": null, "refractive_index": {"mean": 4.215, "standard_error": 0.143, "cells": 6}, "tauc_gap_ev": {"mean": 0.586, "standard_error": 0.077, "cells": 6}, "mean_coordination": {"mean": 3.127, "standard_error": 0.02, "cells": 6}, "mean_bond_length_angstrom": {"mean": 2.522, "standard_error": 0.003, "cells": 6}, "formation_energy_ev_per_atom": {"mean": -0.043, "standard_error": 0.004, "cells": 6}, "reuss_lower_bound_on_youngs_modulus_gpa": null, "neighbours": {"Ge": {"Ge": {"number": 1.667, "median_distance_angstrom": 2.503}, "Sb": {"number": 0.531, "median_distance_angstrom": 2.688}, "Se": {"number": 1.558, "median_distance_angstrom": 2.437}}, "Sb": {"Ge": {"number": 1.857, "median_distance_angstrom": 2.688}, "Sb": {"number": 0.714, "median_distance_angstrom": 2.892}, "Se": {"number": 0.583, "median_distance_angstrom": 2.665}}, "Se": {"Ge": {"number": 2.063, "median_distance_angstrom": 2.437}, "Sb": {"number": 0.221, "median_distance_angstrom": 2.665}}}, "spectrum": {"note": "Near and below the gap it includes the defect states that so fast a quench leaves. There one cell's transition can dominate, and so coarse a mesh can exaggerate it. Points that those lowest transitions dominate are left out.", "photon_energy_ev": [0.1, 1.1, 1.6, 2.1, 2.6, 3.1, 3.6], "epsilon_2": [0.0, 6.079, 8.292, 10.573, 12.452, 13.477, 14.038]}, "each_cells_hse06_gap_between_levels_at_gamma_ev": [0.886, 0.806, 0.94, 0.864, 0.712, null], "hse06_shift_of_the_spectrum_ev": 0.301, "each_cells_refractive_index": [4.322, 4.314, 4.065, 3.88, 4.87, 3.912], "notes_on_the_results": {"why_null": "Values of youngs_modulus_gpa and reuss_lower_bound_on_youngs_modulus_gpa that aren't known to be sound are left out.", "remarks": ["Cell 1 gave no response to a field. The electrons didn't reach self-consistency.", "Cell 2 gave no response to a field. As VASP had left it, its ε∞ was very uneven or far too large, as a level in the gap can make it, and is left out.", "Cell 3 gave no response to a field. As VASP had left it, its Born charges missed their sum rule by over 0.1 e an atom, as a stalled run's can, and it is left out.", "Cell 4 gave no response to a field. As VASP had left it, its ε∞ was very uneven or far too large, as a level in the gap can make it, and is left out.", "HSE06's highest filled and lowest empty levels at Γ may be a defect's.", "HSE06's shift is how much further apart it puts the six levels on each side of the gap, on average, than r²SCAN does.", "Tauc's line is fitted to the cells' mean r²SCAN spectrum of independent electrons, raised by HSE06's shift, where α is 100,000 to 400,000 cm⁻¹.", "The cells that have a spectrum have a mean density of 5.079 g/cm³.", "These cells' mean spectrum absorbs at the index's wavelength (α is about 50,000 cm⁻¹), so that figure is the real part."]}, "run_times": ["melt and quench on a learned NEP in LAMMPS, and an anneal on PET-MAD-S 1.6, 6 runs (100 atoms): 1,129 to 1,670 s each on 4 vCPUs (AMD EPYC).", "r²SCAN+rVV10 relaxation in our DFT code, 6 runs (100 atoms): 49 to 168 s each on 8 vCPUs (AMD EPYC, Intel Xeon).", "r²SCAN optical spectrum and HSE06 levels in our DFT code, 6 runs (100 atoms): 105 to 226 s each on 16 vCPUs (AMD EPYC, Intel Xeon)."]}